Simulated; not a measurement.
{"formula": "CsTlPbS2", "space_group": "C2/m", "property": "spin–orbit splittings at the band edges", "method": {"name": "r²SCAN with spin–orbit coupling", "program": "dft", "known_error": "In our tests on 11 semiconductors with no atom heavier than tellurium, r²SCAN's split-off energies were typically 5% under the measured ones (in Carrier and Wei, arXiv:cond-mat/0403409), while its gaps are usually too narrow, and its spin splittings have had only one test against measurement (Sakano et al., arXiv:1205.3005)."}, "notes": ["The bands, and so the gap, were made self-consistent with spin–orbit coupling, with no atom moved.", "The crystal has an inversion, which with time reversal keeps every level twofold, so no band's spins are split.", "The ground state's gap with the coupling is from another run, whose band edges were sought in another way.", "Coordinates of k are in the reciprocal axes of the conventional cell.", "The remaining notes are on the crystal's structure and ground state.", "Without spin–orbit coupling, the gap in r²SCAN+rVV10 of a compound of Pb, Bi or Po can be far wider than the real one, as it is in PbTe and Bi₂Te₃.", "With spin–orbit coupling a gap in r²SCAN+rVV10 is usually too narrow, so it needn't be nearer the real one than the gap without."], "values": {"r²SCAN_gap_without_the_coupling_eV": 1.43, "r²SCAN_gap_with_the_coupling_eV": 1.23, "valence_top_at": "near k = (0.71, 0.49, −0.31)", "conduction_bottom_at": "near k = (0, 0.1, 0.5)", "valence_spin_splitting_meV": 0, "valence_spin_splitting_coefficient_α_eV_Å": 0, "conduction_spin_splitting_meV": 0, "conduction_spin_splitting_coefficient_α_eV_Å": 0}, "structure": {"cell": {"a": 17.081, "b": 5.138, "c": 9.149, "beta": 122.24}, "sites": [["Cs", "4i", 0.1276, 0, 0.4598], ["Tl", "4i", 0.2422, 0, 0.1817], ["Pb", "4i", 0.445, 0, 0.1353], ["S", "4i", 0.1235, 0, 0.8357], ["S", "4i", 0.3674, 0, 0.7983]], "relaxed_in": "r²SCAN+rVV10", "starting_structure": "a calculated one from the Alexandria database"}, "ground_state": {"method": "r²SCAN+rVV10", "program": "dft", "energy_above_hull_meV_per_atom": 65, "magnetic_order": "none"}, "notes_on_the_results": {"notes": ["Without the coupling, neither edge is a threefold level that lies clear of the other bands, so no split-off energy is given."]}, "run_times": {"this_property": ["r²SCAN single point, 2 runs (10 atoms): 12 s (36 k-points) and 26 s (135 k-points) on 4 vCPUs (Intel Xeon).", "r²SCAN single point with band energies, 2 runs (10 atoms, 36 k-points): 4 s (bands at 69 k-points) and 11 s (bands at 91 k-points) on 16 vCPUs.", "r²SCAN single point with band energies (10 atoms, 36 k-points, bands at 30 k-points): 21 s on 4 vCPUs (Intel Xeon).", "r²SCAN+SOC single point with band energies (10 atoms, 36 k-points, with a search for the band edges over many further k-points): 17 s on 16 vCPUs (Intel Xeon).", "Together these used 12 vCPU-minutes."]}}